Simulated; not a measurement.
{"formula": "Ba5Au3", "space_group": "C2/m", "property": "Mössbauer parameters", "of": {"nucleus": "197Au"}, "method": {"name": "r²SCAN", "program": "dft", "known_error": "Those of linear gold(I) were 11 to 38% too small, and those of square-planar gold(III) up to 1.9 mm/s off, most of all where the measured one is near zero."}, "notes": ["Spin–orbit coupling is left out, which can move the gradients at and beside Au. In our tests it moved some heavy elements' by next to nothing, and Bi's in Bi₂Se₃ by over half.", "Where the asymmetry is near 1, the signs and Vzz's axis say little.", "The line was fitted to shifts from −1.47 to +2.45 mm/s, so one outside that range may be further off."], "structure": {"cell": {"a": 7.789, "b": 18.636, "c": 8.87, "beta": 102.81}, "sites": [["Ba", "4i", 0.2455, 0, 0.4765], ["Ba", "8j", 0.1901, 0.3048, 0.6986], ["Ba", "8j", 0.2327, 0.1076, 0.8842], ["Au", "4g", 0, 0.2476, 0], ["Au", "4h", 0, 0.1523, 0.5], ["Au", "4i", 0.4456, 0, 0.1917]], "relaxed_in": "r²SCAN", "starting_structure": "a calculated one from the Alexandria database"}, "values": {"sites": {"Au1": {"isomer_shift_mm_per_s": null, "quadrupole_splitting_mm_per_s": 0.84, "Vzz_1e21_V_per_m2": 7.73, "asymmetry": 0.33, "Vzz_axis": "at 26° to its shortest bond (to Ba)"}, "Au2": {"isomer_shift_mm_per_s": null, "quadrupole_splitting_mm_per_s": 1.18, "Vzz_1e21_V_per_m2": 9.79, "asymmetry": 0.92, "Vzz_axis": "at 18° to its shortest bond (to Ba)"}, "Au3": {"isomer_shift_mm_per_s": null, "quadrupole_splitting_mm_per_s": -1.13, "Vzz_1e21_V_per_m2": -10.4, "asymmetry": 0.39, "Vzz_axis": "along b"}}}, "ground_state": {"method": "r²SCAN", "program": "dft", "energy_above_hull_meV_per_atom": 25, "magnetic_order": "none"}, "notes_on_the_results": {"notes": ["The parameters are for atoms at rest. Velocities are for the γ ray of 77.3 keV. The splitting has the sign of eQVzz, for the ground level's tabulated quadrupole moment Q of +547 mb (Stone, IAEA, INDC(NDS)-0833, 2021). A site's number counts its element's sites in the structure's order.", "At Au1 the isomer shift comes out as +7.61 mm/s.", "At Au2 the isomer shift comes out as +7.02 mm/s.", "At Au3 the isomer shift comes out as +7.08 mm/s.", "By Löwdin's projections in the DFT code, Au1's d orbitals hold 9.70 electrons, and dxy + dx²−y² − (dxz + dyz)/2 − dz² is +0.01, with z along the axis of Vzz; Au2's d orbitals hold 9.70 electrons, and dxy + dx²−y² − (dxz + dyz)/2 − dz² is 0.00, with z along the axis of Vzz; Au3's d orbitals hold 9.71 electrons, and dxy + dx²−y² − (dxz + dyz)/2 − dz² is −0.01, with z along the axis of Vzz. These counts move charge from anions to cations, so they compare only between sites with like neighbours, and to about 0.03 electron. A positive imbalance makes Vzz more positive, but uneven p orbitals, which aren't counted, often outweigh it.", "The isomer shift is against a source in Pt, from the density at the nucleus by a straight line that is fitted to the measured shifts of 12 sites. It misses those by nearly a fifth of their range, so the shift isn't given as a value."]}, "run_times": {"this_property": ["r²SCAN single point with electric field gradients (16 atoms, 324 k-points): 77 s on 16 vCPUs (Intel Xeon).", "r²SCAN single point with electric field gradients on a coarser k-mesh as a check (16 atoms, 160 k-points): 2.6 min on 4 vCPUs (Intel Xeon).", "r²SCAN single point (16 atoms, 160 k-points): 61 s on 16 vCPUs (Intel Xeon).", "Together these used 47 vCPU-minutes."]}}